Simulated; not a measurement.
{"formula": "CdGe2O5", "space_group": "P-1", "property": "infrared spectrum", "method": {"name": "r²SCAN, from the harmonic vibrations at Γ and the Born charges", "program": "dft", "known_error": "In our tests of r²SCAN on 200 measured infrared and Raman lines of 41 crystals, half of the frequencies were within 1.6% and nine in ten within 7%, soft ones worst, but no intensity was compared with a measurement."}, "notes": ["By symmetry, the optical modes are 21Ag, seen in Raman spectra alone; and 24Au, seen in infrared spectra alone.", "Only a few kinds of bond are examined in naming a mode's motion, so it may also stretch others.", "The lines are at their harmonic, transverse frequencies. Stability away from Γ wasn't calculated. Intensities are areas, averaged over directions and for a mole of the formula as it's written. A relative one has the largest as 100, and is null where symmetry forbids the line. Only the main shares of the kinetic energy are given.", "The remaining notes are on the crystal's structure and ground state.", "The gap of an oxide of Zn, Cd, In or tetravalent Sn in r²SCAN is often half the real one."], "structure": {"cell": {"a": 5.347, "b": 5.537, "c": 6.925, "alpha": 105.39, "beta": 102.05, "gamma": 106.88}, "sites": [["Cd", "2i", 0.3384, 0.6894, 0.2326], ["Ge", "1a", 0, 0, 0], ["Ge", "1b", 0, 0, 0.5], ["Ge", "2i", 0.3136, 0.6802, 0.749], ["O", "2i", 0.0645, 0.6765, 0.8799], ["O", "2i", 0.0848, 0.9441, 0.2513], ["O", "2i", 0.2767, 0.3546, 0.6006], ["O", "2i", 0.2907, 0.8734, 0.5878], ["O", "2i", 0.3767, 0.2199, 0.0503]], "relaxed_in": "r²SCAN", "starting_structure": "a calculated one from the Materials Project"}, "values": {"infrared_active_lines": 24, "strongest_line_cm-1": 705, "its_intensity_km_per_mol": 822, "total_intensity_km_per_mol": 5511, "highest_polar_longitudinal_frequency_cm-1": 846, "lines": [{"frequency_cm-1": 69, "symmetry": "Ag", "relative_intensity": null, "raman_active": true, "kinetic_energy": "Cd 94%"}, {"frequency_cm-1": 84, "symmetry": "Au", "relative_intensity": 8, "raman_active": false, "kinetic_energy": "Cd 62%, Ge 24%"}, {"frequency_cm-1": 87, "symmetry": "Ag", "relative_intensity": null, "raman_active": true, "kinetic_energy": "Cd 43%, O 41%, Ge 16%"}, {"frequency_cm-1": 114, "symmetry": "Ag", "relative_intensity": null, "raman_active": true, "kinetic_energy": "Cd 59%, O 25%, Ge 17%"}, {"frequency_cm-1": 128, "symmetry": "Au", "relative_intensity": 9, "raman_active": false, "kinetic_energy": "Cd 57%, Ge 25%, O 18%"}, {"frequency_cm-1": 140, "symmetry": "Ag", "relative_intensity": null, "raman_active": true, "kinetic_energy": "Cd 41%, O 37%, Ge 22%"}, {"frequency_cm-1": 144, "symmetry": "Au", "relative_intensity": 5, "raman_active": false, "kinetic_energy": "O 36%, Ge 36%, Cd 28%"}, {"frequency_cm-1": 176, "symmetry": "Au", "relative_intensity": 5, "raman_active": false, "kinetic_energy": "Ge 55%, O 30%"}, {"frequency_cm-1": 193, "symmetry": "Ag", "relative_intensity": null, "raman_active": true, "kinetic_energy": "O 60%, Ge 26%"}, {"frequency_cm-1": 198, "symmetry": "Ag", "relative_intensity": null, "raman_active": true, "kinetic_energy": "Ge 38%, O 35%, Cd 27%"}, {"frequency_cm-1": 211, "symmetry": "Au", "relative_intensity": 4, "raman_active": false, "kinetic_energy": "Ge 52%, O 37%"}, {"frequency_cm-1": 233, "symmetry": "Au", "relative_intensity": 6, "raman_active": false, "kinetic_energy": "O 55%, Ge 37%"}, {"frequency_cm-1": 243, "symmetry": "Ag", "relative_intensity": null, "raman_active": true, "kinetic_energy": "Ge 43%, O 41%, Cd 16%"}, {"frequency_cm-1": 252, "symmetry": "Au", "relative_intensity": 18, "raman_active": false, "kinetic_energy": "Ge 69%, O 31%"}, {"frequency_cm-1": 263, "symmetry": "Au", "relative_intensity": 24, "raman_active": false, "kinetic_energy": "O 61%, Ge 37%"}, {"frequency_cm-1": 269, "symmetry": "Ag", "relative_intensity": null, "raman_active": true, "kinetic_energy": "O 66%, Ge 34%"}, {"frequency_cm-1": 293, "symmetry": "Ag", "relative_intensity": null, "raman_active": true, "kinetic_energy": "O 86%"}, {"frequency_cm-1": 299, "symmetry": "Au", "relative_intensity": 53, "raman_active": false, "kinetic_energy": "Ge 56%, O 42%"}, {"frequency_cm-1": 300, "symmetry": "Au", "relative_intensity": 25, "raman_active": false, "kinetic_energy": "O 52%, Ge 43%"}, {"frequency_cm-1": 307, "symmetry": "Au", "relative_intensity": 6, "raman_active": false, "kinetic_energy": "O 50%, Ge 49%"}, {"frequency_cm-1": 325, "symmetry": "Au", "relative_intensity": 20, "raman_active": false, "kinetic_energy": "Ge 56%, O 41%"}, {"frequency_cm-1": 329, "symmetry": "Au", "relative_intensity": 29, "raman_active": false, "kinetic_energy": "O 50%, Ge 48%"}, {"frequency_cm-1": 332, "symmetry": "Ag", "relative_intensity": null, "raman_active": true, "kinetic_energy": "O 86%"}, {"frequency_cm-1": 355, "symmetry": "Ag", "relative_intensity": null, "raman_active": true, "kinetic_energy": "O 96%"}, {"frequency_cm-1": 363, "symmetry": "Au", "relative_intensity": 36, "raman_active": false, "kinetic_energy": "O 70%, Ge 28%"}, {"frequency_cm-1": 382, "symmetry": "Ag", "relative_intensity": null, "raman_active": true, "kinetic_energy": "O 90%"}, {"frequency_cm-1": 430, "symmetry": "Au", "relative_intensity": 79, "raman_active": false, "kinetic_energy": "O 71%, Ge 28%", "motion": "stretches Ge–O"}, {"frequency_cm-1": 449, "symmetry": "Au", "relative_intensity": 16, "raman_active": false, "kinetic_energy": "O 73%, Ge 27%"}, {"frequency_cm-1": 455, "symmetry": "Ag", "relative_intensity": null, "raman_active": true, "kinetic_energy": "O 89%"}, {"frequency_cm-1": 471, "symmetry": "Au", "relative_intensity": 4, "raman_active": false, "kinetic_energy": "O 77%, Ge 22%"}, {"frequency_cm-1": 476, "symmetry": "Ag", "relative_intensity": null, "raman_active": true, "kinetic_energy": "O 96%"}, {"frequency_cm-1": 478, "symmetry": "Au", "relative_intensity": 41, "raman_active": false, "kinetic_energy": "O 76%, Ge 23%", "motion": "stretches Ge–O"}, {"frequency_cm-1": 495, "symmetry": "Ag", "relative_intensity": null, "raman_active": true, "kinetic_energy": "O 96%", "motion": "stretches Ge–O"}, {"frequency_cm-1": 542, "symmetry": "Ag", "relative_intensity": null, "raman_active": true, "kinetic_energy": "O 96%"}, {"frequency_cm-1": 555, "symmetry": "Au", "relative_intensity": 26, "raman_active": false, "kinetic_energy": "O 92%"}, {"frequency_cm-1": 654, "symmetry": "Ag", "relative_intensity": null, "raman_active": true, "kinetic_energy": "O 93%", "motion": "stretches Ge–O"}, {"frequency_cm-1": 705, "symmetry": "Au", "relative_intensity": 100, "raman_active": false, "kinetic_energy": "O 88%", "motion": "stretches Ge–O"}, {"frequency_cm-1": 712, "symmetry": "Ag", "relative_intensity": null, "raman_active": true, "kinetic_energy": "O 87%", "motion": "stretches Ge–O"}, {"frequency_cm-1": 738, "symmetry": "Au", "relative_intensity": 72, "raman_active": false, "kinetic_energy": "O 89%", "motion": "stretches Ge–O"}, {"frequency_cm-1": 746, "symmetry": "Ag", "relative_intensity": null, "raman_active": true, "kinetic_energy": "O 87%", "motion": "stretches Ge–O"}, {"frequency_cm-1": 751, "symmetry": "Au", "relative_intensity": 72, "raman_active": false, "kinetic_energy": "O 86%", "motion": "stretches Ge–O"}, {"frequency_cm-1": 808, "symmetry": "Au", "relative_intensity": 10, "raman_active": false, "kinetic_energy": "O 91%", "motion": "stretches Ge–O"}, {"frequency_cm-1": 826, "symmetry": "Au", "relative_intensity": 1, "raman_active": false, "kinetic_energy": "O 98%", "motion": "stretches Ge–O"}, {"frequency_cm-1": 828, "symmetry": "Ag", "relative_intensity": null, "raman_active": true, "kinetic_energy": "O 99%", "motion": "stretches Ge–O"}, {"frequency_cm-1": 869, "symmetry": "Ag", "relative_intensity": null, "raman_active": true, "kinetic_energy": "O 93%", "motion": "stretches Ge–O"}]}, "ground_state": {"method": "r²SCAN", "program": "dft", "energy_above_hull_meV_per_atom": 7, "magnetic_order": "none"}, "notes_on_the_results": {"notes": ["The Born charges, as means over directions and each element's atoms, are 2.53 for Cd, 3.85 for Ge and −2.05 for O. A line's dipole needn't follow from the mean Born charges, since their principal values run from 3.21 to 4.67 for Ge and from −2.92 to −1.30 for O."]}, "run_times": {"this_property": ["r²SCAN DFPT Γ-point phonons, permittivity and Born charges with their ground state (16 atoms, 100 k-points, further k-points of its own for the field's response): 2.5 min on 16 vCPUs (AMD EPYC)."]}}